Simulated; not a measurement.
{"formula": "VMo2Te6", "space_group": "C2/m", "property": "plasma frequency and Fermi velocity", "method": {"name": "r²SCAN+rVV10", "program": "The DFT code and BoltzTraP2 26.3.1", "known_error": "In our tests on 28 metals, its plasma frequencies missed the measured ones by 13% in the median and were mostly too high, most of all in the magnets Fe and FeSn, at 1.7 and 2.6 times the measured."}, "notes": ["BoltzTraP2 interpolated the bands from 926 irreducible k-points. The sums over the Fermi surface are at 300 K, without spin–orbit coupling. The plasma frequency is Drude's, unscreened. All electrons are taken to have one mean free path λ, which isn't calculated. Correlations that make electrons heavier are left out.", "These are the figures of the magnetic order that is given, and can change much with that order.", "The remaining notes are on the crystal's structure and ground state.", "r²SCAN+rVV10 can give a metal moments that are too large, or that the real one lacks, and can choose the wrong order."], "values": {"plasma_frequency_eV": 1.55, "rms_fermi_velocity_1e5_m_per_s": 2.53, "resistivity_times_mean_free_path_1e-16_ohm_m2": 58.2, "lowest_plasma_frequency_eV": 0.73, "highest_plasma_frequency_eV": 2.24, "resistivity_times_mean_free_path_along_best_axis_1e-16_ohm_m2": 29.1, "resistivity_times_mean_free_path_along_worst_axis_1e-16_ohm_m2": 190}, "structure": {"cell": {"a": 17.554, "b": 3.441, "c": 8.172, "beta": 107.07}, "sites": [["V", "2a", 0, 0, 0], ["Mo", "4i", 0.3105, 0, 0.6098], ["Te", "4i", 0.1571, 0, 0.6128], ["Te", "4i", 0.1654, 0, 0.1074], ["Te", "4i", 0.482, 0, 0.7356]], "relaxed_in": "r²SCAN+rVV10", "starting_structure": "a calculated one from the Alexandria database"}, "ground_state": {"method": "r²SCAN+rVV10", "program": "dft", "energy_above_hull_meV_per_atom": 81, "magnetic_order": "antiferromagnetic"}, "notes_on_the_results": {"notes": ["The plasma frequency is 2.24 eV along b, 1.27 at 16° from the normal to the bc plane and 0.73 at 16° from c, with a root mean square of 1.55. On their own k-mesh, these sums have 0.37 states per eV and atom at the Fermi level.", "The resistivity times λ is 29.1 × 10⁻¹⁶ Ω m² along b, 83.5 at 20° from the normal to the bc plane and 190 at 20° from c, with a harmonic mean of 58.2."]}, "run_times": {"this_property": ["r²SCAN+rVV10 single point with band energies, 8 runs (18 atoms, 200 k-points, spin-polarised): from 60 s (bands at 52 k-points) to 4.3 min (bands at 463 k-points) on 16 vCPUs, summing to 23 min.", "BoltzTraP2, band interpolation and Boltzmann transport, 4 runs (18 atoms, 20 bands): from 3 s (52 irreducible k-points) to 8 s (926 irreducible k-points) on 4 vCPUs (AMD EPYC), summing to 19 s.", "Together these used 6.2 vCPU-hours."]}}